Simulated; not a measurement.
{"formula": "KLaP4O12", "space_group": "P2_1", "property": "lattice thermal conductivity", "of": {"temperature_K": 600}, "method": {"name": "the phonons' Boltzmann equation with three-phonon, four-phonon and isotope scattering, and wave-like tunnelling between branches, on forces from r²SCAN", "program": "The DFT code, phono3py 4.13 and FourPhonon 1.3, with our own scripts for the force constants", "known_error": "In our tests near 300 K, some in PBEsol, crystals that were too anharmonic for this method or had imaginary modes came out at 0.3 to 4 times the measured value."}, "notes": ["The crystal is taken as perfectly ordered, and any mixing of its elements on one kind of site, as in a solid solution, would usually lower the conductivity, and greatly if their masses differ widely.", "An element's sites are numbered in the order in which the structure lists them.", "Wavevectors q are in the reciprocal axes of the conventional cell.", "The remaining notes are on the crystal's structure and ground state.", "The gap in r²SCAN is typically 20 to 30% too narrow, by our tests."], "caution": "Some of these results are doubtful; see the notes after them.", "structure": {"cell": {"a": 7.335, "b": 8.585, "c": 8.104, "beta": 92.06}, "sites": [["K", "2a", 0.2298, 0.0104, 0.2798], ["La", "2a", 0.2661, 0.693, 0.758], ["P", "2a", 0.0674, 0.0705, 0.899], ["P", "2a", 0.1236, 0.4397, 0.3954], ["P", "2a", 0.3969, 0.2686, 0.8922], ["P", "2a", 0.4979, 0.0457, 0.6195], ["O", "2a", 0.0413, 0.2869, 0.3491], ["O", "2a", 0.0468, 0.5727, 0.2724], ["O", "2a", 0.0582, 0.6045, 0.9649], ["O", "2a", 0.1091, 0.4982, 0.5672], ["O", "2a", 0.1855, 0.9311, 0.9248], ["O", "2a", 0.1873, 0.2224, 0.8641], ["O", "2a", 0.3326, 0.4323, 0.3467], ["O", "2a", 0.3299, 0.9481, 0.6113], ["O", "2a", 0.4186, 0.4266, 0.8206], ["O", "2a", 0.4556, 0.2387, 0.0676], ["O", "2a", 0.4708, 0.6475, 0.5258], ["O", "2a", 0.491, 0.6456, 0.2144]], "relaxed_in": "r²SCAN", "starting_structure": "a calculated one from the Materials Project"}, "values": {"conductivity_W_per_m_K": null}, "ground_state": {"method": "r²SCAN", "program": "dft", "energy_above_hull_meV_per_atom": 0, "magnetic_order": "none"}, "notes_on_the_results": {"notes": ["The conductivity isn't settled, since the calculation gives its phonons a mean width of 12.8% of their frequencies, which is too wide for the method, whose limit is 8%. That width may be the method's error, since the crystal has stiff bonds, with phonons up to 1318 cm⁻¹, and where such bonds swing, as in a molecular ion, this method can overstate four-phonon scattering. Without four-phonon scattering, whose calculated rates are unsure once they are so high, the mean width would be 4.6%. The fitted force constants give no imaginary phonon.", "The solution itself came to 0.83 W/(m K), as a mean over directions. That and the figures below may be far off, and count as no values. In our tests, crystals that were too anharmonic mostly came out at 0.4 to 0.9 times their measured conductivities, but CuI at 4 times. The force constants were fitted to the forces in 142 randomly displaced supercells, with Born charges found by perturbation theory with r²SCAN.", "By direction, the solution came to 1.04 W/(m K) along a, 0.67 along b and 0.79 along c.", "The heat capacity is 2.50 MJ/(m³ K). In displacements as large as classical thermal motion's, the cubic forces are 18% of the harmonic ones. The strongest bonds set that figure, which says little of a loosely held atom. Over all the modes, most of which carry little heat, the phonons' widths are on average 12.8% of their frequencies, and would be 4.6% without four-phonon scattering. Four-phonon collisions make 44% of the scattering of those that carry the heat.", "Half of the heat is carried by phonons below 43 cm⁻¹, and nine tenths below 916, in a spectrum that reaches 1318 and whose widest gap runs from 780 to 895. Half is carried by free paths of over 1.4 nm, in modes that hold 0.56% of the heat capacity. Half is carried by phonons that are faster than 2.4 km/s, and half by those that live longer than 0.72 ps. These medians follow whichever modes still carry the heat, so more scattering can raise them.", "By frequency, in steps of 100 cm⁻¹ from zero, the shares of the heat are 60, 9, 3, 6, 5, 4, 0, 1, 0 and 7%, with 4% above 1000. By branch, counted from the lowest at each wavevector, the first 6 carry 23, 20, 12, 1, 1 and 0%, and the other 102 together 43%.", "These are the 8 modes with the largest shares of the heat on this mesh of 125 wavevectors, each with its number of equivalent wavevectors, its frequency, speed and lifetime, and their joint share: branch 1 at q = (0, 1/5, 0), ×2, 22 cm⁻¹, 2.8 km/s, 7.8 ps, 6.3%; branch 3 at q = (1/5, 0, 0), ×2, 43 cm⁻¹, 4.3 km/s, 2.1 ps, 5.0%; branch 3 at q = (0, 0, 1/5), ×2, 43 cm⁻¹, 4.6 km/s, 2.0 ps, 4.8%; branch 2 at q = (0, 0, 1/5), ×2, 30 cm⁻¹, 3.4 km/s, 3.3 ps, 4.4%; branch 1 at q = (0, 0, 1/5), ×2, 22 cm⁻¹, 2.5 km/s, 5.7 ps, 4.0%; branch 2 at q = (0, 1/5, 1/5), ×4, 39 cm⁻¹, 3.0 km/s, 2.1 ps, 3.7%; branch 2 at q = (0, 1/5, 0), ×2, 26 cm⁻¹, 3.1 km/s, 3.1 ps, 3.0%; branch 1 at q = (0, 1/5, 1/5), ×4, 33 cm⁻¹, 2.6 km/s, 2.2 ps, 2.8%. The modes nearest Γ also stand for the longer waves that the mesh misses, so their shares, and those of the lowest frequencies, depend on the mesh. The four-phonon rates are sampled at random, so the lifetime and share of a mode that is scattered mostly that way can be far off.", "It would be 32% higher without four-phonon scattering, the same with one isotope of each element, and the same by relaxation times, which treat every collision as resisting the flow. Tunnelling between modes gives 75% of it, or 0.62 W/(m K), which is left out of the shares of the heat above. Our own correction for the longest sound waves, which phono3py's mesh samples poorly, gives 5% of the conductivity. In grains of 100 nm, whose walls scatter every phonon, it is 0.82 W/(m K), or 99% as much. That includes 0.62 W/(m K) of tunnelling, which was calculated again with the walls' scattering added to the modes' widths. Of the heat in those grains, tunnelling aside, half is carried below 52 cm⁻¹ and nine tenths below 926, and the lowest three branches carry 53%. With tunnelling, the conductivity within such a grain is 1.03 W/(m K) along a, 0.65 along b and 0.78 along c. Tunnelling isn't calculated again for the mean values without four-phonon scattering and with one isotope of each element, but is held at 0.62 W/(m K).", "By the fitted force constants, the lowest optical mode at Γ is 63 cm⁻¹, with 51% of its kinetic energy on O (14% on O3 and 12% on O2), 25% on P (10% on P1), 13% on K and 11% on La; and the lowest mode of the waves that double the cell, at q = (0, 0, 1/2), is 44 cm⁻¹, with 47% of its kinetic energy on O, 20% on La, 18% on P and 15% on K. A mode can be low because its atoms are heavy, so these shares needn't show which atom is held most loosely.", "At 600 K its phonons are strongly damped. Heat then also shifts their frequencies, which is left out, and can change the value by a third or more. The widths and the four-phonon share may be too high, and the conductivity too low, since the crystal has stiff bonds, with phonons up to 1318 cm⁻¹, and where such bonds swing, as in a molecular ion, this method can overstate four-phonon scattering.", "A separate calculation of its harmonic spectrum, by frozen waves, found no imaginary mode at its own wavevectors."]}, "run_times": {"this_property": ["Drawing of randomly displaced supercells: 6 s on 4 vCPUs (AMD EPYC).", "r²SCAN single point, 146 runs: from 8 s (180 atoms, 1 k-point) to 88 s (180 atoms, 4 k-points) on 16 vCPUs, summing to 66 min.", "r²SCAN DFPT permittivity and Born charges with their ground state (36 atoms, 3×3×3 k-mesh, further k-points of its own for the field's response): 50 s on 16 vCPUs (Intel Xeon).", "phono3py and FourPhonon, phonon Boltzmann transport with three-phonon scattering and randomly sampled four-phonon processes, after a fit of force constants to given forces (36 atoms, 125 three-phonon q-points): 33 min on 32 vCPUs (Intel Xeon).", "Together these used 36 vCPU-hours."]}}